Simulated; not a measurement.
{"film": "amorphous In–Ga oxide (In:Ga = 1:1)", "defect": "one added H", "method": "Plane-wave PAW DFT in VASP 6.6.1, with the potentials In_d, Ga_d_GW, Zn, O and H, at 450 eV, in a periodic amorphous cell of about 72 metal atoms, made self-consistent at the one k-point (¼, ¼, ¼). Each run begins with a rough one in PBEsol, which in a charged cell gives a BRMIX warning, as it starts from neutral atoms. Every run is a single point at a structure that r²SCAN relaxed in our DFT code, in a cell that a learned potential had quenched. A defect's structure is a minimum from a search about one site. It needn't be the lowest there, nor its charge the stable one. The cell has one defect for about 100 O, and a uniform background cancels any charge. Its O are matched to the perfect film's by the least movement, which also names any vacant site, and a distance from the defect is from the nearest of that site and its H. r²SCAN and LAK are meta-GGAs, and HSE06 is a screened hybrid. A quadrupole coupling, as NMR sees it, is C_Q = eQV_zz/h, where V_zz is the largest principal value in size of the electric field gradient at the nucleus, with the atoms at rest and no spin. η is that tensor's asymmetry, from 0 to 1, and near 1 the sign of C_Q means little. Q is 2.85783 for ²H, −25.58 for ¹⁷O, 772 for ¹¹⁵In, 107 for ⁷¹Ga and 122 for ⁶⁷Zn, in mb (Pyykkö, Mol. Phys. 116, 1328, 2018), the last good to 8%. The cores are frozen, so their polarisation is left out. The atoms described are any H, any hydroxyl's O, the nearest metal to any H on metal and, where electrons are trapped, the nearby metal or pair of metals whose spheres gain most s electrons in r²SCAN. Beside an H, those must also match the metals that hold the electrons in our DFT code. If that leaves no O or no metal, the most changed one is added, which is that within 4 Å whose 1s level the defect moves most, up or down. In, Ga and Zn count as bonded to O within 2.65, 2.35 and 2.5 Å, and to H within 2.45, 2.2 and 2.25, and H to O within 1.3.", "film's_making": "The film is modelled by 8 cubic, periodic and stoichiometric cells of 180 atoms, with no surface and no hydrogen of their own. A learned potential cooled each from a melt, at 10 K/ps from 1,900 to 700 K, at no pressure. r²SCAN relaxed the cells to zero pressure, though a cube keeps a shear stress of about 1 GPa, and aged them: it put a vacancy (neutral, and +2) or a proton at each O, or a hydride beside each metal atom, relaxed, undid that and relaxed again, and kept any form that was over 0.04 eV lower with no O–O or metal–metal bond. A wider search can still find lower ones. A sputtered or ALD film isn't made so, and its structure may differ.", "known_errors": "Against PySCF's r²SCAN with all electrons in 11 small molecules, the gradients at In, Ga and Zn were on average 10 to 12% too small with the usual potentials, and 2 to 4% with semicore ones, which free the next s and p shells. With either they were about 4% too small at O, and 3% too large at H. In four cells of amorphous InGaZnO₄, semicore potentials raised In's by 10%, Ga's by 9% and Zn's by 4%. No value here is corrected for that. In five defects' cells with the usual potentials, a cutoff of 600 eV or four k-points moved an element's in r²SCAN by under 1% on average. No larger cell was tried, and no second code has repeated a film.", "lab_check": "Against seven measured couplings of Zn, Ga and O in crystalline oxides and hydroxides, r²SCAN's median miss was 20%, which misses our bar of 15%, LAK's 20% and HSE06's 18%. r²SCAN's were 20 to 26% too small at three Ga, 43% at the one Zn, and up to 17% too large at three O. With semicore potentials, which we tried afterwards, its median miss was 18%. We found none at In or H, or in a film.", "series": "Quadrupole couplings: added H atoms in amorphous In–Ga oxide (In:Ga = 1:1)", "cell": {"name": "cell 7, site 133", "atoms_with_no_defect": "In36 Ga36 O108", "side_Å": 13.26, "film's_density_g/cm³": 6.02}, "charge": "+1", "hydrogen_is": "a hydroxyl", "atoms_within_4_Å_of_the_defect_or_described_below,_by_their_numbers_in_this_cell,_xyz_in_Å": "H 180: 0.00 0.00 0.00; O 178: -0.13 0.46 0.87; O 146: 0.17 -0.83 -1.42; O 133: -1.49 1.50 -1.19; In 1: 1.49 -0.15 1.93; Ga 69: -1.25 -1.90 -0.91; Ga 70: -1.37 1.98 0.67; In 28: 0.26 1.17 -2.29; O 150: 1.75 -2.07 1.19; O 157: 2.13 1.55 -1.42; O 123: -1.30 -2.80 0.66; O 102: -3.02 1.20 1.06; O 155: -3.00 -1.42 -1.21; O 141: -0.69 2.72 2.29; O 108: 1.90 3.02 0.91; In 27: 0.94 -2.14 -2.98; In 34: -3.51 0.71 -1.23; Ga 59: 3.30 0.27 -1.92; O 164: -2.14 -1.22 2.95; Ga 68: 2.90 -2.55 -0.26; O 90: 3.79 -1.01 -0.67; O 83: 0.85 -0.34 3.88; O 147: 3.39 0.46 2.05", "nuclei": [{"nucleus": "²H of atom 180", "is": "a hydroxyl's H", "neighbours_(and_how_many_O_each_metal_has)": "nearest O at 0.990 and 1.66 Å; its O has Ga at 1.98 Å (5 O), In at 2.03 Å (4 O)", "C_Q_MHz": {"r²SCAN": 0.21, "LAK": 0.208, "HSE06": 0.211}, "η": {"r²SCAN": 0.08, "LAK": 0.09, "HSE06": 0.08}}, {"nucleus": "¹⁷O of atom 178", "is": "a hydroxyl's O", "neighbours_(and_how_many_O_each_metal_has)": "Ga at 1.98 Å (5 O), In at 2.03 Å (4 O); H at 0.990 Å", "from_the_defect_Å": 0.99, "in_the_perfect_film": "Ga at 1.94 Å (4 O), Ga at 1.97 Å (5 O), In at 2.04 Å (4 O)", "moved_from_there_Å": 0.59, "in_the_perfect_film_in_r²SCAN": {"C_Q_MHz": 5.71, "η": 0.58}, "C_Q_MHz": {"r²SCAN": 6.59, "LAK": 6.31, "HSE06": 6.8}, "η": {"r²SCAN": 0.3, "LAK": 0.42, "HSE06": 0.27}}, {"nucleus": "¹¹⁵In of atom 27", "is": "the most changed metal within 4 Å", "neighbours": "O at 2.08, 2.16, 2.17, 2.17, 2.32 and 2.32 Å; nearest metal Ga at 3.02 Å", "from_the_defect_Å": 3.78, "in_the_perfect_film": "O at 2.09, 2.10, 2.16, 2.18, 2.23 and 2.35 Å; nearest metal In at 3.15 Å", "moved_from_there_Å": 0.09, "in_the_perfect_film_in_r²SCAN": {"C_Q_MHz": -198, "η": 0.19}, "C_Q_MHz": {"r²SCAN": -173, "LAK": -171, "HSE06": -182}, "η": {"r²SCAN": 0.32, "LAK": 0.32, "HSE06": 0.31}}], "other_atoms_within_4_Å": {"columns": "the atom (and its neighbours), its distance from the defect in Å, C_Q in MHz in the perfect film in r²SCAN, the same here in r²SCAN, LAK and HSE06, and η here in r²SCAN", "rows": ["O 146 (In2Ga) 1.66 4.16 -4.00 -3.82 -4.12 0.95", "O 133 (In3Ga) 2.43 2.91 3.35 3.23 3.43 0.56", "In 1 (4 O) 2.45 -322 -226 -223 -239 0.50", "Ga 69 (4 O) 2.45 22.2 18.5 18.5 19.2 0.61", "Ga 70 (5 O) 2.50 12.7 11.5 11.6 12.0 0.66", "In 28 (5 O) 2.58 159 182 180 190 0.42", "O 150 (InGa2) 2.96 5.61 5.77 5.35 6.01 0.18", "O 157 (In2Ga) 3.00 4.39 4.66 4.23 4.95 0.45", "O 123 (InGa2) 3.16 4.01 3.77 3.57 3.91 0.70", "O 102 (In2Ga2) 3.42 3.48 3.42 3.10 3.66 0.56", "O 155 (In3Ga) 3.53 -3.36 2.83 2.67 2.91 0.66", "O 141 (InGa2) 3.62 3.72 3.46 3.17 3.67 0.83", "O 108 (In2Ga) 3.68 4.75 5.16 4.84 5.35 0.23", "In 34 (6 O) 3.78 -202 -231 -230 -244 0.19", "Ga 59 (4 O) 3.83 17.9 16.8 16.7 17.3 0.68", "O 164 (Ga3) 3.84 7.17 6.86 6.47 7.06 0.25", "Ga 68 (4 O) 3.87 16.0 16.4 16.5 17.0 0.58", "O 90 (InGa2) 3.98 5.36 5.20 4.82 5.42 0.61", "O 83 (InGa2) 3.99 6.15 6.10 5.69 6.35 0.26", "O 147 (In2Ga) 3.99 6.48 6.28 5.83 6.55 0.37"]}, "run_times": ["r²SCAN ground state, with core levels and field gradients, in VASP, 2 runs (180 to 181 atoms): 663 to 961 s each on 16 vCPUs (AMD EPYC).", "LAK ground state, with core levels and field gradients, in VASP (181 atoms): 949 s on 16 vCPUs (AMD EPYC).", "HSE06 ground state, with core levels and field gradients, in VASP (181 atoms): 2,514 s on 16 vCPUs (AMD EPYC)."]}